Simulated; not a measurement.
{"formula": "Ca8N4S", "space_group": "F-43m", "property": "band gap under pressure", "method": {"name": "r²SCAN, from cells of slightly less and more volume with the shape and atoms relaxed, at 0 K", "program": "dft", "known_error": "In our tests of r²SCAN on nine mostly stiff crystals without moments, the gap's dE/d ln V was on average 1.0 eV from the measured one and its dE/dP 7 meV per GPa, though a soft crystal's error per GPa can be many times that."}, "caution": "Some of these results are doubtful; see the notes after them.", "structure": {"cell": {"a": 10.53}, "sites": [["Ca", "16e", 0.1445, 0.1445, 0.1445], ["Ca", "16e", 0.6082, 0.6082, 0.6082], ["N", "16e", 0.376, 0.376, 0.376], ["S", "4a", 0, 0, 0]], "relaxed_in": "r²SCAN", "starting_structure": "a calculated one from the Alexandria database"}, "values": {"gap_slope_with_pressure_meV_per_GPa": 7.3, "gap_slope_with_log_volume_eV": -0.4, "least_direct_gap_slope_with_log_volume_eV": -0.4, "hydrostatic_bulk_modulus_GPa": 54.6}, "ground_state": {"method": "r²SCAN", "program": "dft", "energy_above_hull_meV_per_atom": 55, "band_gap_eV": 1.01, "magnetic_order": "none"}, "notes_on_the_results": {"notes": ["With 2% less and more volume (steps of 0.02 in ln V), and the shape and atoms relaxed, the pressure changes by +1.13 and −1.05 GPa, which is a bulk modulus of 54.6 GPa.", "The r²SCAN gap changes by +7 meV when squeezed and by −9 meV when stretched, so dE/d ln V is −0.40 eV and dE/dP is 7.3 meV per GPa.", "The gap stays direct, so the least direct gap has nearly the same slope.", "A slope of under 1 eV in the volume is within the method's error, so even its sign is unsure.", "The remaining notes are on the crystal's structure and ground state.", "At its size, the gap in r²SCAN is typically 20 to 40% too narrow, by our tests, and can be under half the real one."]}, "run_times": {"this_property": ["r²SCAN relaxation in a fixed cell, 3 runs (13 atoms, 5×5×5 k-mesh): from 14 s (1 step) to 19 s (3 steps) on 4 vCPUs (AMD EPYC), summing to 51 s.", "r²SCAN single point with band energies, 3 runs (13 atoms, 3×3×3 k-mesh, bands at 10 k-points): 12 to 13 s each on 4 vCPUs (AMD EPYC), summing to 37 s.", "Together these used 5.9 vCPU-minutes."]}}